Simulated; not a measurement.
{"formula": "V6Ni16Si7", "space_group": "Fm-3m", "property": "magnetocrystalline anisotropy and orbital moments", "method": {"name": "r²SCAN with spin–orbit coupling, in the projected form, by second variation, summed by tetrahedra, without the spins' canting", "program": "dft", "known_error": "On 20 ferromagnetic metals in our tests, given their measured structures and orders, it had the measured easy direction for 16 and the anisotropy constant within a factor of two for 10, but another order can reverse its sign. r²SCAN has no unique form for spins that can tilt. On 60 random magnets with small cells, in the DFT code but with smearing, older PAW data and coarser k-meshes, the spin–orbit part in its multicollinear form, which we trust less, differed from the projected form's by a median of 21%, and had the other sign for 6."}, "notes": ["The anisotropy is for 0 K, and includes the dipolar energy. We haven't tested the orbital moments against measurements.", "An element's sites are numbered as they come in the structure.", "The remaining notes are on the crystal's structure and ground state.", "r²SCAN can give a metal moments that are too large, or that the real one lacks, and can choose the wrong order."], "caution": "The crystal's structure or ground state is in some doubt; see the notes after the results.", "structure": {"cell": {"a": 10.997}, "sites": [["V", "24e", 0.303, 0, 0], ["Ni", "32f", 0.117, 0.117, 0.117], ["Ni", "32f", 0.3324, 0.3324, 0.3324], ["Si", "4a", 0, 0, 0], ["Si", "24d", 0, 0.25, 0.25]], "relaxed_in": "r²SCAN", "starting_structure": "a calculated one from the Materials Project"}, "values": {"anisotropy_constant_MJ_per_m3": -0.14, "anisotropy_energy_meV_per_magnetic_atom": -0.047, "easy_plane_at_right_angles_to": "c", "direction_is_clear_of_the_k_point_error": true, "spin_magnetisation_T": 0.12, "orbital_moments_μB": {"spins along c": {"V": -0.014, "Ni2": 0.003}, "spins along a": {"V": -0.015, "Ni2": 0.002}}}, "ground_state": {"method": "r²SCAN", "program": "dft", "energy_above_hull_meV_per_atom": 0, "magnetic_order": "ferrimagnetic"}, "notes_on_the_results": {"notes": ["In the calculated order, spins are opposed in 2/3 of the V–V pairs at 3.06 Å and in none at 4.33 Å. The real crystal's pattern can be another.", "Spin–orbit coupling is added to the collinear state by second variation. In r²SCAN the spin moments within atomic spheres are V 1.63 and −1.80; Ni2 0.05; Si2 0.00 and −0.03 μB.", "The spins lie in the plane at right angles to c. Along c they cost 0.047 meV per magnetic atom more, so K = −0.136 MJ/m³, to within about 0.009 from the k-points and how they are summed. The order has less symmetry than the crystal, and these directions are for one of its domains.", "In meV per magnetic atom, the energy along a less that along c is made of −0.0339 from spin–orbit coupling in second variation with smearing, +0.0001 from removing the smearing and −0.0133 from the dipolar fields between the atoms (without a sample's shape). Half the change in each element's spin–orbit energy is V −0.0279, Ni −0.0032, Si −0.0026. That splits what two elements cause together equally between them, and would add up to the first part if second order were exact.", "Orbital moments are means over a site's atoms, projected on orthogonalised (Löwdin) atomic orbitals, in second variation, and positive where parallel to the atom's spin.", "The anisotropy field 2|K|/M would be 2.75 T, but no field, magnetic hardness or energy product is given as a value where μ₀M is under 0.2 T.", "The dipolar part is summed over the spin density of the run without spin–orbit coupling. It leaves out each atom's field on itself, taking an atom to be all the points that lie nearest to it. With touching spheres as the atoms, it would be −0.0137 meV per magnetic atom, in place of −0.0133.", "In its projected form, r²SCAN sees the spin density only along the direction that is being tested, so a tilt of the spins away from that direction has no exchange field. Symmetry lets the spins cant when they lie along some of these directions. The projected form leaves out the energy of that canting, which can exceed the whole anisotropy, and reverse its sign.", "The finest k-mesh has 1,000 points. The directions' energies are summed on it by tetrahedra, which have no smearing but converge more slowly with the k-mesh. The density, the spin and orbital moments and the elements' shares have a Gaussian smearing of 0.1 eV. The PAW data and the cutoff, of 528 eV, are the defaults of the DFT code.", "The remaining notes are on the crystal's structure and ground state.", "A non-collinear magnetic order, of which none was calculated, is likely to be lower.", "In its magnetic order, a distortion shifts atoms by up to 0.02 Å, which is averaged out in the structure that is given."]}, "run_times": {"this_property": ["r²SCAN single point (29 atoms, 5×5×5 k-mesh, spin-polarised): 39 s on 8 vCPUs (Intel Xeon).", "NumPy and SciPy, dipolar sum over the spin density: 16 s on 8 vCPUs (Intel Xeon).", "r²SCAN single point with force-theorem magnetic anisotropy, continued from the converged state (29 atoms, 5×5×5 k-mesh, 10×10×10 k-mesh for the non-self-consistent bands, spin-polarised): 6.3 min on 8 vCPUs (Intel Xeon).", "Together these used 57 vCPU-minutes."]}}